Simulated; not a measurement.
{"formula": "CuSnSeF", "space_group": "P4/nmm", "property": "orbital make-up of the electronic states", "method": {"name": "r²SCAN, with Löwdin's projections of the states", "program": "our DFT code", "known_error": "In our tests on 61 crystals, our DFT code and VASP agreed within 0.05 eV on a centre and 1 point on a share nine times in ten, but another choice of orbitals often changes a share by 10 to 60% of itself, and typically moves a centre by 0.1 eV, or by 0.3 for an early metal's d and 0.7 for a metal's p."}, "notes": ["Our DFT code projects the states on free atoms' orbitals, made orthogonal by Löwdin's method, and our own script averages over energy, so counts and shares are approximate.", "A shell's centre is the mean energy of the middle 80% of its filled states, over all its element's atoms, and its marks are the means around their 10% and 90% points. Its count includes its share of the bonds, so a formally empty shell has one too.", "What a shell has below the lowest energy that is counted, as in the 2s bands of N, O and F, is left out, so its count can be short.", "Energies are from the valence-band top, and states are counted down to −12 eV, or −17 for Sn 5s. A shell may have gaps between its marks, so its centre is a mean and needn't be a level. Weight in a distant band can pull a mark far out, and the centre too.", "The shares of the highest filled and the lowest empty state are means over any states that are degenerate with them. Those within 0.3 eV can differ, since a flatter band nearby can outweigh that state.", "The rest of the states lies in shells that aren't named, such as most elements' outer s, or in no orbital, as between the atoms. Most metals' empty p shells aren't projected on, so their neighbours' counts and shares take in part of that weight.", "These states are calculated without spin–orbit coupling, which would split Se 4p and Sn 5p.", "The remaining notes are on the crystal's structure and ground state.", "r²SCAN puts Cu's and Ag's filled d levels too high, so such a compound's gap is typically 0.6 to 1.1 eV too narrow, and can close."], "values": {"filled_shells": {"Cu 3d": {"electrons_per_atom": 9.8, "centre_eV": -2.29, "lower_mark_eV": -3.8, "upper_mark_eV": -1.1}, "Sn 5s": {"electrons_per_atom": 1.9, "centre_eV": -6.03, "lower_mark_eV": -8.9, "upper_mark_eV": -2.1}, "Sn 5p": {"electrons_per_atom": 1.0, "centre_eV": -5.05, "lower_mark_eV": -7.2, "upper_mark_eV": -1.1}, "Se 4p": {"electrons_per_atom": 4.8, "centre_eV": -3.75, "lower_mark_eV": -6.4, "upper_mark_eV": -0.8}, "F 2p": {"electrons_per_atom": 5.6, "centre_eV": -6.43, "lower_mark_eV": -8.3, "upper_mark_eV": -4.7}}, "shares_within_0.3_eV_of_the_valence_band_top_percent": {"Se 4p": 49, "Cu 3d": 36, "Sn 5s": 7, "Sn 5p": 4, "F 2p": 2, "the rest": 3}, "shares_within_0.3_eV_of_the_conduction_band_bottom_percent": {"Sn 5p": 68, "Cu 3d": 5, "Se 4p": 5, "F 2p": 2, "the rest": 20}, "shares_of_the_highest_filled_state_percent": {"Se 4p": 53, "Cu 3d": 33, "Sn 5s": 9, "F 2p": 2, "Sn 5p": 2, "the rest": 2}, "shares_of_the_lowest_empty_state_percent": {"Sn 5p": 70, "Cu 3d": 4, "F 2p": 2, "Se 4p": 1, "the rest": 23}}, "structure": {"origin_choice": 2, "cell": {"a": 3.959, "c": 9.03}, "sites": [["Cu", "2a", 0.75, 0.25, 0], ["Sn", "2c", 0.25, 0.25, 0.3337], ["Se", "2c", 0.25, 0.25, 0.8288], ["F", "2b", 0.75, 0.25, 0.5]], "relaxed_in": "r²SCAN", "starting_structure": "a calculated one from the Open Quantum Materials Database"}, "ground_state": {"method": "r²SCAN", "program": "our DFT code", "energy_above_hull_meV_per_atom": 111, "magnetic_order": "none"}, "run_times": {"this_property": ["Our DFT code, r²SCAN single point with density of states (8 atoms, 256 k-points, 1,176-point k-mesh for the density of states): 12 s on 16 vCPUs (AMD EPYC)."]}}